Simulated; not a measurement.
{"formula": "La3NiSn3", "space_group": "C2/m", "property": "electric field gradients and quadrupole couplings", "method": {"name": "r²SCAN", "program": "our DFT code", "known_error": "In our tests on 74 crystals, none a known magnet or with a U, 83 quadrupole couplings lay typically 10% from the measured ones, but small ones can be far off, and in four salts with nearly degenerate d orbitals Fe's Mössbauer splittings were mostly 1.6 to 3 times too large."}, "notes": ["The gradients are for atoms at rest. Vzz is the tensor's principal value of largest size. A coupling is the size of eQVzz/h, for the isotope's tabulated quadrupole moment Q (Stone, IAEA, INDC(NDS)-0833, 2021). A site's number counts its element's sites in the structure's order.", "Spin–orbit coupling is left out, which can move the gradients at and beside Sn. In our tests it moved some heavy elements' by next to nothing, and Bi's in Bi₂Se₃ by over half.", "The gradient at Ni is less sure than the known error says. In our repeats of gradients over 0.3 × 10²¹ V/m² that passed our other checks, our DFT code's and VASP's sizes differed by over a quarter at 17 of 48 sites of Ni and 12 of 44 of Ir, against 4% of all others.", "The gradients are those of the magnetic state, whose order, uneven filling of the orbitals or slight distortion can give a site a gradient or an asymmetry that the structure's symmetry forbids. Where it makes a site's atoms differ, the largest is given. An NQR line leaves out the hyperfine field of that order, which would split it."], "caution": "Some of these results are doubtful; see the notes after them.", "structure": {"cell": {"a": 11.706, "b": 4.635, "c": 15.551, "beta": 110.53}, "sites": [["La", "4i", 0.0256, 0, 0.3875], ["La", "4i", 0.0999, 0, 0.9201], ["La", "4i", 0.2488, 0, 0.2389], ["Ni", "4i", 0.2542, 0, 0.6085], ["Sn", "4i", 0.3383, 0, 0.4622], ["Sn", "4i", 0.3808, 0, 0.9219], ["Sn", "4i", 0.4551, 0, 0.7556]], "relaxed_in": "r²SCAN", "starting_structure": "a calculated one from the Alexandria database"}, "values": {"sites": {"La1": {"Vzz_1e21_V_per_m2": 5.48, "asymmetry": 0.1, "Vzz_axis": "at 54° to its shortest bond (to Sn)", "isotope": "139La", "quadrupole_coupling_size_MHz": 27.3, "highest_NQR_line_MHz": 5.84}, "La2": {"Vzz_1e21_V_per_m2": -2.02, "asymmetry": 0.9, "Vzz_axis": "at 77° to its shortest bond (to Sn)", "isotope": "139La", "quadrupole_coupling_size_MHz": 10.1, "highest_NQR_line_MHz": 1.97}, "La3": {"Vzz_1e21_V_per_m2": -4.14, "asymmetry": 0.73, "Vzz_axis": "along c", "isotope": "139La", "quadrupole_coupling_size_MHz": 20.6, "highest_NQR_line_MHz": 4.16}, "Ni": {"Vzz_1e21_V_per_m2": 1.36, "asymmetry": 0.52, "isotope": "61Ni", "quadrupole_coupling_size_MHz": 5.32, "highest_NQR_line_MHz": 2.78}, "Sn1": {"Vzz_1e21_V_per_m2": 19.4, "asymmetry": 0.31}, "Sn2": {"Vzz_1e21_V_per_m2": -16.2, "asymmetry": 0.54}, "Sn3": {"Vzz_1e21_V_per_m2": 18.3, "asymmetry": 0.07}}}, "ground_state": {"method": "r²SCAN", "program": "our DFT code", "energy_above_hull_meV_per_atom": 26, "magnetic_order": "ferromagnetic", "kind_of_order_is_decided_in_this_method": false}, "notes_on_the_results": {"notes": ["At Ni, Sn1, Sn2 and Sn3, a coarser mesh of k-points may change the gradient by up to a quarter, or by 0.04 × 10²¹ V/m² where it is small.", "Where the asymmetry is near 1, Vzz's sign and axis say little.", "The remaining notes are on the crystal's structure and ground state.", "The magnetic order is undecided, since the lowest states are too close to rank with confidence. DFT often gives a metal weak moments that the real one lacks, so this one's may not be real."]}, "run_times": {"this_property": ["Our DFT code, r²SCAN single point with electric field gradients, 2 runs (14 atoms, spin-polarised): 90 s (288 k-points) and 3.4 min (540 k-points) on 16 vCPUs (AMD EPYC)."]}}